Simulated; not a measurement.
{"material": "P6₃/mmc Ti₂AlC(0001) on P4/mbm Hf₃Ge₂(100)", "family": "joints between two conductors", "design": {"substrate": "Hf3Ge2", "film": "Ti2AlC", "fit": 1}, "method": "One abrupt interface between two stoichiometric slabs in vacuum, at 0 K, with the film strained to the substrate. Indices are on the axes of each space group's standard setting. Each crystal was relaxed beforehand in r²SCAN+rVV10 in VASP. The learned potential PET-MAD ranked its faces and endings, and with D3 chose the arrangement, and but for magnetic metals and some other magnets set the film's thinning and inner displacements and each slab's far face, which DFT holds as they are. r²SCAN+rVV10 in our DFT code (PAW, 480 eV, dipole correction) relaxed up to 6 Å on each side of the interface, and the same atoms of each slab alone, for up to three pairs of endings. The values are those of the pair with the highest work of separation less the cost of its two cuts, which is the potential's less what the bare slabs gain in DFT.", "check_against_measurements": {"summary": "The works were compared with published values for 30 pairs. The 6 pairs of solid elements, whose values rest on estimated surface energies, were 0.27 J/m² off (root mean square), but the 24 of a metal on a carbide, nitride or boride, mostly measured as liquid drops and then raised by 28% (the median by which the solid metals' calculated surface energies exceed their liquids' measured surface tensions), were 1.3 J/m² too high on average, and their differences hardly beat predicting none (1.15 against 1.26 J/m²). The work functions of 41 faces, nearly all of elements, were 0.31 eV off, and 0.11 eV too low on average. Works between other compounds, and the distance, are unchecked. About a fifth of the library was added after this comparison: most of its magnets, ordered alloys and semimetals, every crystal of over 24 atoms, and those with Pr, Nd or a noble gas.", "properties": {"work of separation": {"bar": "missed, with an error in a change of 1.18 J/m², against a bar of 0.45 and 1.44 for predicting no change", "least_change_taken_as_resolved": "1.45 J/m²"}, "contact potential": {"bar": "missed, with an error in a change of 0.41 eV, against a bar of 0.30 and 0.82 for predicting no change", "least_change_taken_as_resolved": "0.45 eV"}}}, "warnings": ["Nothing tests how far the two crystals would react in time, or whether this interface could be grown. Other faces, endings or oxygen contents can give very different values."], "substrate": {"formula": "Hf3Ge2", "space_group": "P4/mbm", "lattice_lengths_A": [7.088, 7.088, 3.684], "face": "(100)", "cells_in_the_ending": 1, "outer_planes_before_relaxing": "HfGe, HfGe at 1.6 Å, Hf at 2.6 Å", "on_the_relaxed_bare_face": "each element's outermost atom lies at a depth of 0.0 Å for Ge and 0.5 Å for Hf", "bare_work_function_eV": 4.16}, "film": {"formula": "Ti2AlC", "space_group": "P6_3/mmc", "lattice_lengths_A": [3.052, 3.052, 13.682], "face": "(0001)", "cells_in_the_ending": 1, "outer_planes_before_relaxing": "Ti, C at 1.1 Å, Ti at 2.3 Å", "on_the_relaxed_bare_face": "each element's outermost atom lies at a depth of 0.0 Å for Ti, 1.1 Å for C and 4.6 Å for Al", "note": "The lattice lengths are the unstrained crystal's, and the bare levels the strained film's.", "bare_work_function_eV": 4.79}, "fit": "10 cells of Ti₂AlC(0001) on 3 of Hf₃Ge₂(100), with [5-4-10] along [01-1], in 78.3 Å² and 140 atoms; the film is strained by +1.3% and −4.1% in the plane and +0.9% along its normal", "values": {"work_of_separation_J_per_m2": 3.43, "shortest_distance_across_A": 2.51, "contact_potential_eV": 0.64}, "standard_errors": {"work_of_separation_J_per_m2": 0.01, "contact_potential_eV": 0.35, "shortest_distance_across_A": 0.06}, "definitions": {"work_of_separation_J_per_m2": "The energy to part the interface into two relaxed slabs, with the film still strained.", "shortest_distance_across_A": "The shortest distance between an atom of the substrate and one of the film.", "contact_potential_eV": "The film's work function less the substrate's, on the bare faces that join.", "standard_errors": "Rough allowances for tied endings, a field in a slab, charge in r²SCAN's bands or a semimetal's gap on the k-mesh. They aren't statistical, and leave out the method's own error."}, "search": ["the learned potential PET-MAD, with D3's dispersion, relaxed 64 placings of 4 pairs of endings, and has a work of separation of 3.81 J/m² for this one", "Hf₃Ge₂ ends, before relaxing and in one cell of its face, in HfGe, HfGe at 1.6 Å, Hf at 2.6 Å", "Ti₂AlC ends, before relaxing and in one cell of its face, in Ti, C at 1.1 Å, Ti at 2.3 Å"], "other_endings": ["in the same DFT with Hf₃Ge₂ ending in Hf, HfGe at 1.1 Å, HfGe at 2.5 Å, which ranks 0.02 J/m² behind: contact potential +1.34 eV and work of separation 3.42 J/m², with a bare work function of 3.45 eV for Hf₃Ge₂ and Ti–Hf nearest across (its joined cell's furthest atom, of Hf, moved 0.45 Å)", "in the same DFT with Hf₃Ge₂ ending in Hf, HfGe at 1.1 Å, HfGe at 2.5 Å and Ti₂AlC ending in Al, Ti at 2.3 Å, which ranks 0.66 J/m² behind: contact potential +0.83 eV and work of separation 2.79 J/m², with a bare work function of 3.45 eV for Hf₃Ge₂, a bare work function of 4.28 eV for Ti₂AlC and Al–Ge nearest across (its joined cell's furthest atom, of Al, moved 1.56 Å; less sure, for a rearranged joined cell)", "another pair of endings ties with the first, in this ranking or in the potential's alone, so its values could have come first"], "bonding": "shortest distance across 2.51 Å (Ti–Ge, the film's atom first); contacts within 1.17 times their covalent radii and 0.7 Å of both atoms' shortest: Ti–Ge 11.5 per nm² at 2.51–3.08 Å, Ti–Hf 10.2 per nm² at 2.78–3.69 Å", "structure": {"cell_A": [[3.684, 7.088, 0.0], [-7.368, 7.088, 0.0], [0.0, 0.0, 40.32]], "symbols": "Hf Ge Hf Hf Ge Hf Ge Hf Hf Ge Hf Ge Hf Hf Ge Hf Ge Hf Hf Ge Hf Ge Hf Hf Ge Hf Ge Hf Hf Ge Hf Ge Hf Hf Ge Hf Ge Hf Hf Ge Hf Ge Hf Hf Ge Hf Ge Hf Hf Ge Hf Ge Hf Hf Ge Hf Ge Hf Hf Ge Al Ti C Ti Al Ti C Ti Al Ti C Ti Al Ti C Ti Al Ti C Ti Al Ti C Ti Al Ti C Ti Al Ti C Ti Al Ti C Ti Al Ti C Ti Al Ti C Ti Al Ti C Ti Al Ti C Ti Al Ti C Ti Al Ti C Ti Al Ti C Ti Al Ti C Ti Al Ti C Ti Al Ti C Ti Al Ti C Ti", "substrate_atoms": 60, "positions_from_the_learned_potential_A": [[-3.69, 7.12, 6.86], [-3.69, 9.77, 7.62], [-1.84, 11.81, 7.96], [-1.84, 8.3, 9.06], [-3.68, 13.24, 9.38], [-3.69, 10.63, 10.3], [-3.68, 8.01, 11.22], [-5.53, 5.89, 11.51], [-1.84, 9.43, 12.63], [-3.68, 11.56, 12.91], [-3.68, 7.09, 13.84], [-3.68, 9.71, 14.76], [-1.84, 11.85, 15.05], [-1.84, 8.27, 16.13], [-3.67, 13.24, 16.49], [-3.67, 10.64, 17.36], [-3.64, 8.01, 18.25], [-5.51, 5.94, 18.7], [-1.82, 9.48, 19.57], [-3.75, 11.53, 19.98], [-0.0, 0.03, 6.86], [-0.0, 2.68, 7.62], [1.84, 4.73, 7.96], [-5.53, 8.3, 9.06], [0.0, 6.15, 9.38], [-0.0, 3.54, 10.3], [0.0, 0.92, 11.22], [1.84, 5.89, 11.51], [-5.53, 9.43, 12.63], [0.0, 4.47, 12.91], [0.0, 0.0, 13.84], [0.0, 2.62, 14.76], [1.85, 4.76, 15.05], [-5.52, 8.28, 16.16], [-0.0, 6.14, 16.47], [-0.01, 3.54, 17.34], [-0.02, 0.88, 18.26], [1.82, 5.88, 18.65], [-5.52, 9.43, 19.5], [-0.05, 4.28, 19.97], [-0.0, 7.12, 6.86], [-0.0, 9.77, 7.62], [-1.84, 4.73, 7.96], [1.84, 8.3, 9.06], [-3.68, 6.15, 9.38], [-0.0, 10.63, 10.3], [0.0, 8.01, 11.22], [-1.84, 5.89, 11.51], [-1.84, 2.34, 12.63], [-3.68, 4.47, 12.91], [-0.0, 7.09, 13.84], [-0.0, 9.71, 14.76], [-1.85, 4.76, 15.05], [1.84, 8.27, 16.15], [-3.68, 6.16, 16.49], [-0.01, 10.64, 17.36], [-0.03, 7.96, 18.25], [-1.82, 5.92, 18.67], [-1.91, 2.29, 19.49], [-3.58, 4.39, 19.99], [-0.28, 3.72, 33.46], [1.42, 4.19, 31.22], [0.19, 5.37, 30.04], [-0.31, 3.72, 28.89], [1.39, 4.19, 26.62], [-0.3, 3.74, 24.35], [0.19, 5.38, 23.13], [1.5, 4.2, 22.03], [-6.91, 7.97, 33.46], [-5.21, 8.44, 31.22], [0.92, 2.53, 30.04], [0.43, 0.88, 28.89], [-5.24, 8.44, 26.62], [0.41, 0.88, 24.34], [0.97, 2.56, 23.23], [-5.18, 8.43, 22.14], [1.93, 5.84, 33.46], [-3.74, 13.4, 31.22], [2.4, 7.49, 30.04], [1.9, 5.84, 28.89], [-3.76, 13.4, 26.62], [1.89, 5.87, 24.3], [2.39, 7.5, 23.11], [-3.73, 13.42, 21.95], [-3.96, 7.26, 33.46], [-2.26, 7.73, 31.22], [-3.5, 8.91, 30.04], [-4.0, 7.26, 28.89], [-2.29, 7.73, 26.62], [-4.0, 7.23, 24.38], [-3.48, 8.88, 23.27], [-2.26, 7.74, 22.04], [-2.49, 12.22, 33.46], [-4.47, 5.6, 31.22], [-5.71, 6.79, 30.04], [-2.52, 12.22, 28.89], [-4.5, 5.61, 26.62], [-2.52, 12.23, 24.38], [-5.73, 6.77, 23.2], [-4.5, 5.58, 22.06], [-4.7, 10.1, 33.46], [-3.0, 10.57, 31.22], [-4.24, 11.75, 30.04], [-4.73, 10.09, 28.89], [-3.03, 10.57, 26.62], [-4.72, 10.1, 24.4], [-4.21, 11.77, 23.24], [-2.99, 10.51, 22.15], [-3.22, 4.42, 33.46], [-1.53, 4.89, 31.22], [-2.76, 6.08, 30.04], [-3.26, 4.42, 28.89], [-1.55, 4.9, 26.62], [-3.24, 4.41, 24.37], [-2.78, 6.07, 23.18], [-1.58, 4.87, 21.99], [-1.75, 9.39, 33.46], [-0.05, 9.86, 31.22], [-1.29, 11.04, 30.04], [-1.78, 9.39, 28.89], [-0.08, 9.86, 26.62], [-1.76, 9.36, 24.39], [-1.27, 11.03, 23.25], [-0.05, 9.85, 22.07], [1.2, 8.68, 33.46], [-0.79, 2.06, 31.22], [-2.03, 3.24, 30.04], [1.16, 8.68, 28.89], [-0.82, 2.06, 26.62], [1.17, 8.66, 24.32], [-2.0, 3.24, 23.21], [-0.71, 2.11, 22.06], [-1.01, 6.55, 33.46], [0.68, 7.02, 31.22], [-0.55, 8.2, 30.04], [-1.05, 6.55, 28.89], [0.66, 7.02, 26.62], [-1.04, 6.53, 24.31], [-0.55, 8.18, 23.17], [0.66, 7.05, 21.88]], "relaxed_positions_A": [[-3.69, 7.12, 6.86], [-3.69, 9.77, 7.62], [-1.84, 11.81, 7.96], [-1.84, 8.3, 9.06], [-3.68, 13.24, 9.38], [-3.69, 10.63, 10.3], [-3.68, 8.01, 11.22], [-5.53, 5.89, 11.51], [-1.84, 9.43, 12.63], [-3.68, 11.56, 12.91], [-3.68, 7.09, 13.84], [-3.68, 9.71, 14.76], [-1.84, 11.84, 15.06], [-1.84, 8.27, 16.15], [-3.68, 13.25, 16.49], [-3.68, 10.62, 17.38], [-3.64, 7.97, 18.29], [-5.51, 5.92, 18.71], [-1.86, 9.49, 19.59], [-3.78, 11.54, 20.0], [-0.0, 0.03, 6.86], [-0.0, 2.68, 7.62], [1.84, 4.73, 7.96], [-5.53, 8.3, 9.06], [0.0, 6.15, 9.38], [-0.0, 3.54, 10.3], [0.0, 0.92, 11.22], [1.84, 5.89, 11.51], [-5.53, 9.43, 12.63], [0.0, 4.47, 12.91], [0.0, 0.0, 13.84], [0.0, 2.62, 14.76], [1.85, 4.75, 15.06], [-5.52, 8.28, 16.17], [0.01, 6.14, 16.48], [0.0, 3.51, 17.37], [-0.02, 0.86, 18.32], [1.82, 5.87, 18.62], [-5.5, 9.41, 19.55], [-0.04, 4.3, 20.0], [-0.0, 7.12, 6.86], [-0.0, 9.77, 7.62], [-1.84, 4.73, 7.96], [1.84, 8.3, 9.06], [-3.68, 6.15, 9.38], [-0.0, 10.63, 10.3], [0.0, 8.01, 11.22], [-1.84, 5.89, 11.51], [-1.84, 2.34, 12.63], [-3.68, 4.47, 12.91], [0.0, 7.09, 13.84], [0.0, 9.71, 14.76], [-1.84, 4.75, 15.06], [1.83, 8.27, 16.16], [-3.68, 6.15, 16.49], [-0.02, 10.62, 17.39], [-0.03, 7.95, 18.31], [-1.82, 5.89, 18.65], [-1.9, 2.33, 19.52], [-3.6, 4.39, 20.02], [-0.32, 3.75, 33.5], [1.38, 4.22, 31.26], [0.14, 5.41, 30.08], [-0.36, 3.75, 28.93], [1.35, 4.23, 26.66], [-0.32, 3.79, 24.36], [0.16, 5.43, 23.14], [1.48, 4.24, 22.05], [-6.95, 8.01, 33.5], [-5.26, 8.48, 31.26], [0.88, 2.57, 30.08], [0.38, 0.92, 28.93], [-5.28, 8.48, 26.66], [0.38, 0.92, 24.37], [0.94, 2.6, 23.26], [-5.19, 8.49, 22.15], [1.89, 5.88, 33.5], [-3.78, 13.44, 31.26], [2.35, 7.53, 30.08], [1.85, 5.88, 28.93], [-3.81, 13.44, 26.66], [1.87, 5.92, 24.31], [2.36, 7.54, 23.12], [-3.75, 13.47, 21.95], [-4.0, 7.3, 33.5], [-2.31, 7.77, 31.26], [-3.54, 8.95, 30.08], [-4.04, 7.3, 28.93], [-2.34, 7.77, 26.66], [-4.02, 7.28, 24.4], [-3.51, 8.93, 23.3], [-2.3, 7.8, 22.06], [-2.53, 12.26, 33.5], [-4.52, 5.64, 31.26], [-5.75, 6.82, 30.08], [-2.57, 12.26, 28.93], [-4.55, 5.64, 26.66], [-2.55, 12.28, 24.38], [-5.76, 6.83, 23.21], [-4.53, 5.63, 22.06], [-4.74, 10.13, 33.5], [-3.04, 10.6, 31.26], [-4.28, 11.79, 30.08], [-4.78, 10.13, 28.93], [-3.07, 10.61, 26.66], [-4.74, 10.16, 24.42], [-4.23, 11.82, 23.24], [-3.01, 10.55, 22.16], [-3.27, 4.46, 33.5], [-1.57, 4.93, 31.26], [-2.81, 6.12, 30.08], [-3.3, 4.46, 28.93], [-1.6, 4.94, 26.66], [-3.27, 4.47, 24.38], [-2.81, 6.12, 23.18], [-1.61, 4.9, 21.99], [-1.79, 9.42, 33.5], [-0.1, 9.89, 31.26], [-1.33, 11.08, 30.08], [-1.83, 9.42, 28.93], [-0.12, 9.9, 26.66], [-1.78, 9.41, 24.42], [-1.3, 11.08, 23.26], [-0.07, 9.89, 22.1], [1.15, 8.72, 33.5], [-0.83, 2.1, 31.26], [-2.07, 3.28, 30.08], [1.12, 8.72, 28.93], [-0.86, 2.1, 26.66], [1.15, 8.7, 24.35], [-2.03, 3.28, 23.23], [-0.74, 2.15, 22.08], [-1.06, 6.59, 33.5], [0.64, 7.06, 31.26], [-0.6, 8.24, 30.08], [-1.09, 6.59, 28.93], [0.61, 7.06, 26.66], [-1.08, 6.57, 24.32], [-0.58, 8.22, 23.19], [0.62, 7.09, 21.89]], "largest_force_eV_per_A": 0.016}, "run_times": ["structure search with the learned potential PET-MAD and D3 (140 atoms): 243 s on 16 vCPUs (AMD EPYC).", "r²SCAN+rVV10 relaxation of a slab in our DFT code, 7 runs (60 to 140 atoms): 66 to 781 s each on 16 vCPUs (AMD EPYC, Intel Xeon).", "r²SCAN+rVV10 single point of a slab in our DFT code, 7 runs (60 to 140 atoms): 92 to 553 s each on 16 vCPUs (Intel Xeon)."]}